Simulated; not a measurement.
{"formula": "Rb2(SH)Br", "space_group": "P2_1/m", "property": "spin–orbit splittings at the band edges", "method": {"name": "r²SCAN with spin–orbit coupling", "program": "dft", "known_error": "In our tests on 11 semiconductors with no atom heavier than tellurium, r²SCAN's split-off energies were typically 5% under the measured ones (in Carrier and Wei, arXiv:cond-mat/0403409), while its gaps are usually too narrow, and its spin splittings have had only one test against measurement (Sakano et al., arXiv:1205.3005)."}, "notes": ["The bands, and so the gap, were made self-consistent with spin–orbit coupling, with no atom moved.", "The crystal has an inversion, which with time reversal keeps every level twofold, so no band's spins are split.", "The remaining notes are on the crystal's structure and ground state.", "The gap in r²SCAN+rVV10 is typically 20 to 30% too narrow, by our tests."], "values": {"r²SCAN_gap_without_the_coupling_eV": 3.96, "r²SCAN_gap_with_the_coupling_eV": 3.94, "valence_top_at": "Γ", "conduction_bottom_at": "Γ", "valence_spin_splitting_meV": 0, "valence_spin_splitting_coefficient_α_eV_Å": 0, "conduction_spin_splitting_meV": 0, "conduction_spin_splitting_coefficient_α_eV_Å": 0}, "structure": {"cell": {"a": 6.83, "b": 5.034, "c": 9.215, "beta": 98.22}, "sites": [["Rb", "2e", 0.2207, 0.25, 0.3755], ["Rb", "2e", 0.2644, 0.25, 0.8928], ["H", "2e", 0.6302, 0.25, 0.7465], ["S", "2e", 0.7655, 0.25, 0.868], ["Br", "2e", 0.7208, 0.25, 0.367]], "relaxed_in": "r²SCAN+rVV10", "starting_structure": "a calculated one from the Alexandria database"}, "ground_state": {"method": "r²SCAN+rVV10", "program": "dft", "energy_above_hull_meV_per_atom": 14, "magnetic_order": "none"}, "notes_on_the_results": {"notes": ["Without the coupling, neither edge is a threefold level that lies clear of the other bands, so no split-off energy is given."]}, "run_times": {"this_property": ["r²SCAN single point, 2 runs (10 atoms): 8 s (36 k-points) and 15 s (120 k-points) on 4 vCPUs.", "r²SCAN single point with band energies (10 atoms, 36 k-points, bands at 77 k-points): 5 s on 16 vCPUs (AMD EPYC).", "r²SCAN single point with band energies (10 atoms, 36 k-points, bands at 5 k-points): 9 s on 4 vCPUs (AMD EPYC).", "r²SCAN+SOC single point with band energies (10 atoms, 36 k-points, with a search for the band edges over many further k-points): 5 s on 16 vCPUs (AMD EPYC).", "Together these used 4.8 vCPU-minutes."]}}